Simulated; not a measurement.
{"formula": "Fr2VCl5", "space_group": "P4/mmm", "property": "relaxed structure and formation energy", "method": {"name": "r²SCAN+U+rVV10 (U = 1 eV on V)", "program": "dft", "known_error": "On oxides and halides with a U in our tests, it missed measured formation enthalpies by 0.03 eV per atom and volumes by 2% on average."}, "notes": ["DFT took every step of the relaxation. No distortion of lower symmetry was looked for, except any that an order of spins or orbitals brings, so the crystal may be unstable against one.", "The values with spin–orbit coupling rest on a further run, with no atom moved and the spins started along c. All the others leave it out.", "The hull is built from a list of measured and predicted phases of these elements, in the same method. Most of those were relaxed by a learned potential and then loosely by DFT, which in a few left the potential's cell as it was.", "The energies of the metals with a U, and of O₂, F₂ and Cl₂, each have a shift that is fitted to measured formation enthalpies.", "A label such as Cl1 counts that element's sites, in the structure's order.", "The formation energy is relative to bcc Fr (a calculated form, as the solid has never been made), V's fitted energy and Cl₂'s fitted energy.", "Our list of phases has no other structure of this formula, so none was compared.", "Nearly all the compounds of Fr from which the hull is built are copies of like elements' compounds, so a missing competing phase is likelier than usual.", "Francium has no stable isotope, so this crystal is radioactive.", "Its gap is called direct or indirect in the zone of the magnetic cell, which is twice as large as the crystal's primitive cell and folds its bands.", "In our tests on five chlorides and bromides, the gap in r²SCAN with a U was up to 1.5 eV too narrow.", "r²SCAN+U+rVV10 can choose the wrong magnetic order, or give one to a crystal that really has none."], "caution": "Some of these results are doubtful; see the notes after them.", "structure": {"cell": {"a": 7.366, "c": 4.987}, "sites": [["Fr", "2e", 0, 0.5, 0.5], ["V", "1a", 0, 0, 0], ["Cl", "1b", 0, 0, 0.5], ["Cl", "4j", 0.2273, 0.2273, 0]], "relaxed_in": "r²SCAN+U+rVV10 (U = 1 eV on V)", "before_relaxation": {"source": "a guess, made by putting other elements into another crystal's structure, with its cell estimated from like compounds, by learned potentials and a fit to DFT's volumes", "space_group": "P4/mmm", "cell": {"a": 7.603, "c": 4.965}, "sites": [["Fr", "2e", 0, 0.5, 0.5], ["V", "1a", 0, 0, 0], ["Cl", "1b", 0, 0, 0.5], ["Cl", "4j", 0.2235, 0.2235, 0]]}}, "values": {"formation_energy_eV_per_atom": -1.923, "energy_above_hull_meV_per_atom": 20, "band_gap_eV": 1.68, "gap_is_direct": false, "least_direct_gap_eV": 1.77, "density_g_per_cm3": 4.14, "volume_Å3_per_atom": 33.82, "magnetic_order": "antiferromagnetic", "kind_of_order_is_decided_in_this_method": true, "net_moment_μB_per_formula_unit": 0.0, "formation_energy_with_spin_orbit_eV_per_atom": -1.922, "band_gap_with_spin_orbit_eV": 1.66, "dimensions_of_bonding": 3, "is_polar": false, "nearest_neighbours_Å": {"V–Cl": 2.37, "Fr–Cl": 3.61}, "neighbours": {"Fr": "10 Cl (8 at 3.61 and 2 at 3.68 Å)", "V": "6 Cl (4 at 2.37 and 2 at 2.49 Å) [VCl₆ octahedron]", "Cl1": "2 V at 2.49 Å (180° apart) and 4 Fr at 3.68 Å", "Cl2": "1 V at 2.37 Å and 4 Fr at 3.61 Å"}, "lowest_mixture_of_other_formulas": [{"formula": "Fr3V2Cl9", "space_group": "P6_3/mmc", "share_of_atoms": 0.875, "formation_energy_eV_per_atom": -1.905, "structure_is_by_analogy": true}, {"formula": "FrCl", "space_group": "Pm-3m", "share_of_atoms": 0.125, "formation_energy_eV_per_atom": -2.21, "structure_is_by_analogy": true}], "energy_above_that_mixture_meV_per_atom": 20}, "notes_on_the_results": {"notes": ["Through its 6 Cl, V shares corners with 2 V (V–Cl–V 180°). That count leaves out Fr.", "The relaxed crystal is itself among the listed phases, one built by analogy with a form of Cs₂VCl₅.", "Occupations of the d shells' natural orbitals, out of 1 for each spin, with U = 1 eV on V: V, majority 0.99 × 2, 0.36, 0.21, 0.15 and minority 0.26, 0.18, 0.10, 0.07 × 2.", "The electrons with a U may settle in several states, and this is the lowest that a search found in this cell."]}, "run_times": {"relaxation_and_ground_state": ["r²SCAN+U+rVV10 single point, 15 runs: from 25 s (8 atoms, 45 k-points, spin-polarised) to 2.2 min (16 atoms, 24 k-points, spin-polarised, light settings) on 4 vCPUs, summing to 15 min.", "r²SCAN+U+rVV10 single point, 2 runs (16 atoms, spin-polarised): 27 s (72 k-points) and 36 s (32 k-points, light settings) on 16 vCPUs (Intel Xeon).", "r²SCAN+U+rVV10 search for the lowest filling of the orbitals, 2 runs (spin-polarised, light settings): 33 s (8 atoms, 8 k-points) and 55 s (16 atoms, 4 k-points) on 4 vCPUs.", "r²SCAN+U+rVV10 relaxation (8 atoms, 45 k-points, spin-polarised, 7 steps): 61 s on 16 vCPUs (Intel Xeon).", "r²SCAN+U+rVV10 single point with band energies, 3 runs (16 atoms, spin-polarised): from 14 s (72 k-points, bands at 10 k-points) to 52 s (72 k-points, bands at 25 k-points) on 16 vCPUs, summing to 94 s.", "r²SCAN+U+rVV10+SOC single point with band energies (16 atoms, 16 k-points, bands at 9 k-points): 88 s on 16 vCPUs (AMD EPYC).", "Together these used 2.4 vCPU-hours."]}}